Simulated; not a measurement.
{"formula": "Y3Mg3Pd2Ag", "space_group": "P-62m", "property": "Bader charges", "method": {"name": "r²SCAN, with Bader's analysis of the density", "program": "our DFT code", "known_error": "In our tests on over 100 crystals, our DFT code's and VASP's mean charges of an element differed by 0.01 e in the median, and by about 0.3 e at most, in perchlorates, where our DFT code's match a calculation with all the electrons."}, "notes": ["A Bader charge is not an oxidation state: in a salt it's usually smaller, and in an alloy it also counts how the atoms share the space.", "Our own script averages the atoms' charges, and gives any maximum of the density on a bond between two like atoms of a non-metal or metalloid to those atoms.", "Electrons between the atoms, as in an electride, count as an atom's unless the density has a maximum there."], "structure": {"cell": {"a": 7.564, "c": 4.027}, "sites": [["Y", "3f", 0.4182, 0, 0], ["Mg", "3g", 0.7503, 0, 0.5], ["Pd", "2d", "1/3", "2/3", 0.5], ["Ag", "1a", 0, 0, 0]], "relaxed_in": "r²SCAN", "starting_structure": "a calculated one from the Open Quantum Materials Database"}, "values": {"mean_charges_e": {"Y": 1.56, "Mg": 1.28, "Pd": -2.77, "Ag": -2.98}, "mean_basin_volumes_Å3": {"Y": 17.7, "Mg": 8.8, "Pd": 38.7, "Ag": 42.6}}, "ground_state": {"method": "r²SCAN", "program": "our DFT code", "energy_above_hull_meV_per_atom": 4, "magnetic_order": "none"}, "run_times": {"this_property": ["Our DFT code, r²SCAN single point with Bader charges (9 atoms, 588 k-points): 28 s on 4 vCPUs (AMD EPYC)."]}}